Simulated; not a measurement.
{"formula": "La2ScCrS6", "space_group": "P2_1/c", "property": "orbital make-up of the electronic states", "method": {"name": "r²SCAN, with Löwdin's projections of the states", "program": "our DFT code", "known_error": "In our tests on 61 crystals, our DFT code and VASP agreed within 0.05 eV on a centre and 1 point on a share nine times in ten, but another choice of orbitals often changes a share by 10 to 60% of itself, and typically moves a centre by 0.1 eV, or by 0.3 for an early metal's d and 0.7 for a metal's p."}, "notes": ["Our DFT code projects the states on free atoms' orbitals, made orthogonal by Löwdin's method, and our own script averages over energy, so counts and shares are approximate.", "A shell's centre is the mean energy of the middle 80% of its filled states, over all its element's atoms, and its marks are the means around their 10% and 90% points. Its count includes its share of the bonds, so a formally empty shell has one too.", "The shares of the highest filled and the lowest empty state are means over any states that are degenerate with them. Those within 0.3 eV can differ, since a flatter band nearby can outweigh that state.", "The rest of the states lies in shells that aren't named, such as most elements' outer s, or in no orbital, as between the atoms. Most metals' empty p shells aren't projected on, so their neighbours' counts and shares take in part of that weight.", "The d shells of La and Sc are wide enough to take in part of the neighbours' states, so their weight in the filled states can be too high.", "The f shell of La is empty in the free atom, so its count is mixed in from other states, and its weight in the filled states depends much on the projection.", "r²SCAN puts the empty f levels of La too low, so their share of the lowest empty states can be too high.", "The remaining notes are on the crystal's structure and ground state.", "r²SCAN can choose the wrong magnetic order, or give one to a crystal that really has none."], "caution": "The crystal's structure or ground state is in some doubt; see the notes after the results.", "values": {"filled_shells": {"La 5d": {"electrons_per_atom": 1.7, "centre_eV": null, "lower_mark_eV": null, "upper_mark_eV": -1.0}, "La 4f": {"electrons_per_atom": 0.2, "centre_eV": -1.57, "lower_mark_eV": -4.7, "upper_mark_eV": -0.5}, "Sc 3d": {"electrons_per_atom": 1.6, "centre_eV": null, "lower_mark_eV": null, "upper_mark_eV": -1.0}, "Cr 3d": {"electrons_per_atom": 4.7, "centre_eV": -2.11, "lower_mark_eV": -4.6, "upper_mark_eV": -0.5}, "S 3p": {"electrons_per_atom": 4.7, "centre_eV": -2.24, "lower_mark_eV": -3.9, "upper_mark_eV": -0.7}}, "shares_within_0.3_eV_of_the_valence_band_top_percent": {"S 3p": 77, "Cr 3d": 16, "La 5d": 2, "La 4f": 2, "Sc 3d": 1, "the rest": 3}, "shares_within_0.3_eV_of_the_conduction_band_bottom_percent": {"Cr 3d": 45, "Sc 3d": 19, "S 3p": 18, "La 5d": 6, "La 4f": 3, "the rest": 9}, "shares_of_the_highest_filled_state_percent": {"S 3p": 96, "La 5d": 2, "the rest": 2}, "shares_of_the_lowest_empty_state_percent": {"Cr 3d": 46, "Sc 3d": 25, "S 3p": 12, "La 5d": 7, "La 4f": 2, "the rest": 8}}, "structure": {"cell": {"a": 6.489, "b": 7.056, "c": 11.411, "beta": 124.03}, "sites": [["La", "4e", 0.2829, 0.0917, 0.7513], ["Sc", "2a", 0, 0, 0], ["Cr", "2d", 0.5, 0, 0.5], ["S", "4e", 0.1537, 0.021, 0.2576], ["S", "4e", 0.2425, 0.6856, 0.0504], ["S", "4e", 0.3735, 0.199, 0.0516]], "relaxed_in": "r²SCAN", "starting_structure": "a calculated one from the Alexandria database"}, "ground_state": {"method": "r²SCAN", "program": "our DFT code", "energy_above_hull_meV_per_atom": 13, "magnetic_order": "antiferromagnetic"}, "notes_on_the_results": {"notes": ["Part of La 5d lies far down, among the s bands, which pull its lower mark down to −11.9 eV, and can pull its centre too, which comes out at −3.63 eV, so neither is given as a value.", "Part of Sc 3d lies far down, among the s bands, which pull its lower mark down to −9.3 eV, and can pull its centre too, which comes out at −2.87 eV, so neither is given as a value.", "Energies are from the valence-band top, and states are counted down to −12 eV, or −17 for La 5d, Sc 3d, Cr 3d and S 3p. A shell may have gaps between its marks, so its centre is a mean and needn't be a level. Weight in a distant band can pull a mark far out, and the centre too.", "The remaining notes are on the crystal's structure and ground state.", "Without a U, the gap in r²SCAN of a compound with moments on an open d shell can be several times too narrow."]}, "run_times": {"this_property": ["Our DFT code, r²SCAN single point with density of states (20 atoms, 48 k-points, 432-point k-mesh for the density of states, spin-polarised): 2.0 min on 16 vCPUs (AMD EPYC)."]}}